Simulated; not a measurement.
{"formula": "SnAsN", "space_group": "P2_1/c", "property": "optical response and colour of a metal", "method": {"name": "r²SCAN+rVV10", "program": "dft", "known_error": "In our tests on 21 metals, its reflectance near 633 nm missed the measured one by 4 percentage points in the median, but by 19 to 28 in copper, TiN and AuAl₂, and in an earlier test by 38 in VN."}, "notes": ["The spectrum is that of independent particles, without local fields or spin–orbit coupling. The free electrons' damping isn't calculated, but taken as 0.1 eV. The transitions between bands are smeared by 0.1 eV, and their lifetimes, which would smooth peaks and dips, are left out.", "A reflectance is a flat surface's at normal incidence, and the colour is that of its mirror reflection in daylight. They and ε are means over polarisations. The film is free-standing and has that mean ε, and the sunlight is AM1.5G. The sphere is far smaller than the wavelength, and a value for a range is a mean over photon energy.", "Local fields would change ε most for light polarised perpendicular to its layers.", "The lowest plasmon is taken as the first energy at which ε₁ rises through zero with an ε₂ under 2, or under 5 if that zero is sharp. The strongest peak of energy loss can lie far higher. Over 8 eV ε₁ often grazes zero, so the plasmon can be many eV wide, and another zero could have counted. Its energy hasn't been tested against measurement."], "values": {"unscreened_plasma_energy_of_free_electrons_eV": 5.97, "least_unscreened_plasma_energy_over_polarisations_eV": 0.06, "polarisation_of_plasmon_and_onset": "in the direction in which the crystal conducts best", "lowest_plasmon_eV": 9.1, "interband_onset_eV": null, "reflectance_percent": {"450 nm": 57, "550 nm": 55, "633 nm": 50, "650 nm": 49}, "permittivity_at_633_nm": {"ε1": -1.4, "ε2": 20}, "interband_ε2": {"0.5 eV": 0.17, "0.75 eV": 0.12, "1 eV": 0.7, "1.25 eV": 1.8, "1.5 eV": 5.6, "2 eV": 20, "3 eV": 5.9, "5 eV": 6.5}, "plasmonic_quality_−ε1/ε2_at_633_nm": 0.07, "colour_CIELAB": {"L*": 79, "a*": -3, "b*": -2, "C*": 3}, "sunlight_absorbed_by_an_opaque_piece_percent": 45, "daylight_through_a_10_nm_film_percent": 27, "width_of_hyperbolic_range_eV": 1.18, "absorption_of_a_small_sphere_in_water_um2_per_um3": {"400 to 700 nm": 12, "700 to 1350 nm": 5.8}, "mean_interband_ε2_from_800_to_2500_nm": 1.6}, "structure": {"cell": {"a": 9.722, "b": 3.973, "c": 7.932, "beta": 100.54}, "sites": [["Sn", "4e", 0.1193, 0.2502, 0.4016], ["As", "4e", 0.1688, 0.7493, 0.163], ["N", "4e", 0.4785, 0.0966, 0.4533]], "relaxed_in": "r²SCAN+rVV10", "starting_structure": "a calculated one from the Alexandria database"}, "ground_state": {"method": "r²SCAN+rVV10", "program": "dft", "energy_above_hull_meV_per_atom": 105, "magnetic_order": "none"}, "notes_on_the_results": {"notes": ["The free electrons' plasma energy is 5.97 eV (7.3 along c, 7.3 along b and 0.1 perpendicular to the bc plane). The plasmon is given for light polarised in the direction in which the crystal conducts best. That polarisation's ε₁ first rises through zero at 1.47 eV, but with an ε₂ of 7.2 that is too damped to count as a plasmon. The lowest zero that is sharp, or has little loss, is the plasmon at 9.10 eV.", "Up to 8 eV, the mean ε₂ of the transitions between bands has local peaks of 21 at 1.9 eV and 12 at 5.5 eV. For light polarised in the direction in which the crystal conducts best, the ε₂ of the transitions between bands is already over 1 at 0.3 eV, the lowest energy that is looked at, so no onset is given. But it falls under 1 higher up. Counting only energies below 5 eV, it stays there longest from 0.32 eV, and that stretch ends at 1.04 eV. A clear window, in which it stays under 1 just above the plasmon, is looked for only where the plasmon lies under 5 eV.", "At 633 nm, by axis, ε is −5.9 + 29i along c, −5.6 + 30i along b and 7.2 + 2.6i perpendicular to the bc plane. Depending on the polarisation, the reflectance runs from 23 to 63%, a contrast of 41 points by the unrounded values.", "Between 0.5 and 5 eV, a small sphere of it in water absorbs with its most prominent peak at 4.43 eV, where its cross-section for each volume is 100 μm² per μm³ and ε is −3.2 + 3.3i for the polarisation that absorbs most. The sphere's plasmon needs ε₁ near −3.5 and a small ε₂.", "From 3.22 eV to 4.40 eV the crystal is hyperbolic: ε₁ is negative for one polarisation and positive for another, and in both larger in size than ε₂. The loss matters least at 4.16 eV, where ε is −4.5 + 3.7i along b and 8.7 + 5.9i perpendicular to the bc plane. Its lower end is set by the negative ε₁, and just beyond it ε is −7.9 + 7.9i along b. Its upper end is set by the negative ε₁, and just beyond it ε is −3.3 + 3.3i along c. The next widest such range is from 0.30 to 1.38 eV."]}, "run_times": {"this_property": ["r²SCAN+rVV10 single point with independent-particle optics (12 atoms, 210 k-points, 105-point k-mesh for the optics, 154 bands, k·p interpolation between the k-points): 47 s on 16 vCPUs (AMD EPYC)."]}}